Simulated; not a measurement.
{"material": "P6₃/mcm Y₅Ge₃(0001) on P6₃/mmc Ru(0001)", "family": "joints between two conductors", "design": {"substrate": "Ru", "film": "Y5Ge3", "fit": 1}, "method": "One abrupt interface between two stoichiometric slabs in vacuum, at 0 K, with the film strained to the substrate. Indices are on the axes of each space group's standard setting. Each crystal was relaxed beforehand in r²SCAN+rVV10 in VASP. The learned potential PET-MAD ranked its faces and endings, and with D3 chose the arrangement, and but for magnetic metals and some other magnets set the film's thinning and inner displacements and each slab's far face, which DFT holds as they are. r²SCAN+rVV10 in our DFT code (PAW, 480 eV, dipole correction) relaxed up to 6 Å on each side of the interface, and the same atoms of each slab alone, for up to three pairs of endings. The values are those of the pair with the highest work of separation less the cost of its two cuts, which is the potential's less what the bare slabs gain in DFT.", "check_against_measurements": {"summary": "The works were compared with published values for 30 pairs. The 6 pairs of solid elements, whose values rest on estimated surface energies, were 0.27 J/m² off (root mean square), but the 24 of a metal on a carbide, nitride or boride, mostly measured as liquid drops and then raised by 28% (the median by which the solid metals' calculated surface energies exceed their liquids' measured surface tensions), were 1.3 J/m² too high on average, and their differences hardly beat predicting none (1.15 against 1.26 J/m²). The work functions of 41 faces, nearly all of elements, were 0.31 eV off, and 0.11 eV too low on average. Works between other compounds, and the distance, are unchecked. About a fifth of the library was added after this comparison: most of its magnets, ordered alloys and semimetals, every crystal of over 24 atoms, and those with Pr, Nd or a noble gas.", "properties": {"work of separation": {"bar": "missed, with an error in a change of 1.18 J/m², against a bar of 0.45 and 1.44 for predicting no change", "least_change_taken_as_resolved": "1.45 J/m²"}, "contact potential": {"bar": "missed, with an error in a change of 0.41 eV, against a bar of 0.30 and 0.82 for predicting no change", "least_change_taken_as_resolved": "0.45 eV"}}}, "warnings": ["Nothing tests how far the two crystals would react in time, or whether this interface could be grown. Other faces, endings or oxygen contents can give very different values."], "substrate": {"formula": "Ru", "space_group": "P6_3/mmc", "lattice_lengths_A": [2.699, 2.699, 4.267], "face": "(0001)", "cells_in_the_ending": 1, "outer_planes_before_relaxing": "Ru, Ru at 2.1 Å", "bare_work_function_eV": 5.15}, "film": {"formula": "Y5Ge3", "space_group": "P6_3/mcm", "lattice_lengths_A": [8.473, 8.473, 6.415], "face": "(0001)", "cells_in_the_ending": 1, "outer_planes_before_relaxing": "Y₃Ge₃, Y₂ at 1.6 Å", "on_the_relaxed_bare_face": "each element's outermost atom lies at a depth of 0.0 Å for Y and 0.2 Å for Ge", "note": "The lattice lengths are the unstrained crystal's, and the bare levels the strained film's.", "bare_work_function_eV": 3.4}, "fit": "1 cell of Y₅Ge₃(0001) on 9 of Ru(0001), with [2-1-10] along [11-20], in 56.8 Å² and 86 atoms; the film is strained by −4.4% and −4.4% in the plane and +3.5% along its normal", "values": {"work_of_separation_J_per_m2": 3.22, "shortest_distance_across_A": 2.45, "contact_potential_eV": -1.75}, "standard_errors": {}, "definitions": {"work_of_separation_J_per_m2": "The energy to part the interface into two relaxed slabs, with the film still strained.", "shortest_distance_across_A": "The shortest distance between an atom of the substrate and one of the film.", "contact_potential_eV": "The film's work function less the substrate's, on the bare faces that join."}, "search": ["the learned potential PET-MAD, with D3's dispersion, relaxed 32 placings of 3 pairs of endings, and has a work of separation of 3.21 J/m² for this one", "Ru ends, before relaxing and in one cell of its face, in Ru, Ru at 2.1 Å", "Y₅Ge₃ ends, before relaxing and in one cell of its face, in Y₃Ge₃, Y₂ at 1.6 Å"], "other_endings": ["in the same DFT with Y₅Ge₃ ending in Y₂, Y₃Ge₃ at 1.6 Å, which ranks 0.24 J/m² behind: contact potential −2.60 eV and work of separation 2.96 J/m², with a bare work function of 2.55 eV for Y₅Ge₃ and Y–Ru nearest across (its joined cell's furthest atom, of Y, moved 1.63 Å; less sure, for a rearranged joined cell and a slab that may have changed form)", "in the same DFT with Y₅Ge₃ ending in Y, Y₃Ge₃ at 1.6 Å (the cut goes through a plane of Y₂, and leaves it partly filled, with Y), which ranks 0.55 J/m² behind: contact potential −2.80 eV and work of separation 2.73 J/m², with a bare work function of 2.34 eV for Y₅Ge₃ and Ge–Ru nearest across (its joined cell's furthest atom, of Ge, moved 1.82 Å; less sure, for a rearranged joined cell and a slab that may have changed form)"], "bonding": "shortest distance across 2.45 Å (Ge–Ru, the film's atom first); contacts within 1.17 times their covalent radii and 0.7 Å of both atoms' shortest: Ge–Ru 15.8 per nm² at 2.45–2.92 Å, Y–Ru 10.6 per nm² at 2.71–3.02 Å", "structure": {"cell_A": [[8.097, 0.0, 0.0], [-4.049, 7.013, 0.0], [0.0, 0.0, 38.4]], "symbols": "Ru Ru Ru Ru Ru Ru Ru Ru Ru Ru Ru Ru Ru Ru Ru Ru Ru Ru Ru Ru Ru Ru Ru Ru Ru Ru Ru Ru Ru Ru Ru Ru Ru Ru Ru Ru Ru Ru Ru Ru Ru Ru Ru Ru Ru Ru Ru Ru Ru Ru Ru Ru Ru Ru Y Y Y Y Y Ge Ge Ge Y Y Y Y Y Ge Ge Ge Y Y Y Y Y Ge Ge Ge Y Y Y Y Y Ge Ge Ge", "substrate_atoms": 54, "positions_from_the_learned_potential_A": [[0.0, 1.56, 7.08], [1.35, 0.78, 9.13], [-0.0, 1.56, 11.28], [1.35, 0.78, 13.4], [-0.0, 1.56, 15.51], [1.31, 0.78, 17.64], [-1.35, 3.89, 7.08], [0.0, 3.12, 9.13], [-1.35, 3.89, 11.28], [0.0, 3.12, 13.4], [-1.33, 3.91, 15.56], [0.02, 3.08, 17.64], [-2.7, 6.23, 7.08], [-1.35, 5.45, 9.13], [-2.7, 6.23, 11.28], [-1.35, 5.46, 13.4], [-2.73, 6.24, 15.54], [-1.4, 5.55, 17.62], [2.7, 1.56, 7.08], [4.05, 0.78, 9.13], [2.7, 1.56, 11.28], [4.06, 0.78, 13.4], [2.71, 1.53, 15.55], [4.16, 0.77, 17.62], [1.35, 3.89, 7.08], [2.7, 3.12, 9.13], [1.35, 3.89, 11.28], [2.7, 3.1, 13.39], [1.36, 3.86, 15.54], [2.77, 3.07, 17.6], [0.0, 6.23, 7.08], [1.35, 5.45, 9.13], [-0.0, 6.23, 11.28], [1.35, 5.45, 13.4], [0.0, 6.23, 15.54], [1.3, 5.36, 17.62], [5.4, 1.56, 7.08], [6.75, 0.78, 9.13], [5.4, 1.56, 11.28], [6.74, 0.78, 13.4], [5.42, 1.58, 15.54], [6.77, 0.81, 17.64], [4.05, 3.89, 7.08], [5.4, 3.12, 9.13], [4.05, 3.89, 11.28], [5.41, 3.12, 13.39], [4.05, 3.89, 15.5], [5.41, 3.19, 17.6], [2.7, 6.23, 7.08], [4.05, 5.45, 9.13], [2.7, 6.23, 11.28], [4.04, 5.46, 13.39], [2.67, 6.24, 15.56], [3.98, 5.42, 17.6], [0.0, 1.57, 31.32], [4.05, 3.89, 31.32], [-1.94, 6.24, 29.48], [5.03, 0.91, 29.48], [0.98, 4.56, 29.48], [3.32, 6.24, 29.89], [-1.65, 3.37, 29.88], [2.4, 2.09, 29.88], [4.05, 3.9, 28.02], [0.01, 1.56, 28.02], [1.95, 6.24, 26.19], [-0.97, 4.56, 26.19], [3.09, 0.91, 26.19], [-3.25, 6.24, 26.38], [5.68, 2.04, 26.38], [1.63, 3.42, 26.37], [0.01, 1.56, 24.64], [4.05, 3.9, 24.64], [-1.95, 6.23, 23.05], [5.03, 0.93, 23.05], [0.99, 4.55, 23.06], [3.25, 6.24, 22.98], [-1.62, 3.43, 22.98], [2.43, 2.04, 22.98], [4.05, 3.9, 21.12], [0.01, 1.56, 21.17], [2.0, 6.27, 20.09], [-0.97, 4.49, 20.09], [3.03, 0.93, 20.08], [-3.16, 6.26, 19.69], [5.66, 1.95, 19.7], [1.56, 3.49, 19.69]], "relaxed_positions_A": [[0.0, 1.56, 7.08], [1.35, 0.78, 9.13], [-0.0, 1.56, 11.28], [1.38, 0.76, 13.44], [0.02, 1.54, 15.53], [1.33, 0.76, 17.65], [-1.35, 3.89, 7.08], [0.0, 3.12, 9.13], [-1.35, 3.89, 11.28], [0.03, 3.09, 13.44], [-1.32, 3.9, 15.56], [0.05, 3.08, 17.65], [-2.7, 6.23, 7.08], [-1.35, 5.45, 9.13], [-2.7, 6.23, 11.28], [-1.32, 5.43, 13.43], [-2.71, 6.23, 15.54], [-1.37, 5.53, 17.61], [2.7, 1.56, 7.08], [4.05, 0.78, 9.13], [2.7, 1.56, 11.28], [4.09, 0.76, 13.44], [2.72, 1.53, 15.56], [4.17, 0.74, 17.63], [1.35, 3.89, 7.08], [2.7, 3.12, 9.13], [1.35, 3.89, 11.28], [2.73, 3.09, 13.44], [1.37, 3.86, 15.54], [2.77, 3.07, 17.6], [0.0, 6.23, 7.08], [1.35, 5.45, 9.13], [-0.0, 6.23, 11.28], [1.38, 5.43, 13.44], [0.01, 6.22, 15.55], [1.32, 5.38, 17.62], [5.4, 1.56, 7.08], [6.75, 0.78, 9.13], [5.4, 1.56, 11.28], [6.78, 0.76, 13.43], [5.43, 1.57, 15.55], [6.77, 0.8, 17.65], [4.05, 3.89, 7.08], [5.4, 3.12, 9.13], [4.05, 3.89, 11.28], [5.44, 3.1, 13.44], [4.06, 3.88, 15.53], [5.41, 3.16, 17.6], [2.7, 6.23, 7.08], [4.05, 5.45, 9.13], [2.7, 6.23, 11.28], [4.07, 5.43, 13.44], [2.69, 6.23, 15.55], [4.01, 5.42, 17.61], [-0.01, 1.6, 31.39], [4.03, 3.92, 31.39], [-1.95, 6.27, 29.55], [5.01, 0.94, 29.55], [0.96, 4.58, 29.55], [3.3, 6.26, 29.96], [-1.67, 3.4, 29.95], [2.38, 2.12, 29.95], [4.04, 3.93, 28.08], [-0.01, 1.59, 28.08], [1.93, 6.27, 26.26], [-0.98, 4.59, 26.25], [3.07, 0.93, 26.25], [-3.26, 6.27, 26.44], [5.67, 2.07, 26.45], [1.62, 3.45, 26.44], [-0.01, 1.59, 24.71], [4.04, 3.93, 24.71], [-1.97, 6.26, 23.1], [5.02, 0.96, 23.11], [0.97, 4.57, 23.13], [3.23, 6.26, 23.04], [-1.64, 3.46, 23.03], [2.42, 2.07, 23.04], [4.02, 3.92, 21.22], [0.0, 1.59, 21.27], [1.95, 6.3, 20.12], [-0.98, 4.52, 20.1], [3.01, 0.95, 20.08], [-3.22, 6.29, 19.74], [5.67, 1.98, 19.73], [1.56, 3.5, 19.71]], "largest_force_eV_per_A": 0.039}, "run_times": ["structure search with the learned potential PET-MAD and D3 (86 atoms): 180 s on 16 vCPUs (AMD EPYC).", "r²SCAN+rVV10 relaxation of a slab in our DFT code, 7 runs (32 to 86 atoms): 32 to 162 s each on 16 vCPUs (AMD EPYC, Intel Xeon).", "r²SCAN+rVV10 single point of a slab in our DFT code, 3 runs (86 atoms): 125 to 257 s each on 60 vCPUs (AMD EPYC, Intel Xeon).", "r²SCAN+rVV10 single point of a slab in our DFT code, 4 runs (32 to 54 atoms): 29 to 51 s each on 16 vCPUs (AMD EPYC)."]}